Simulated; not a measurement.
{"material": "amorphous Ge₄₀Se₃₉S₂₁", "family": "selector and phase-change alloys", "design": {"base": "Ge", "second": "Se", "second_percent": 39, "third": "S", "third_percent": 21, "fourth": null, "fourth_percent": 0}, "nominal_atomic_percent": {"Ge": 40.0, "S": 21.0, "Se": 39.0}, "method": "One cell of this glass, which learned potentials quenched from the melt and DFT then relaxed. One cell's values scatter about the glass's. The melts were cooled under a load, which was chosen to bring six trial glasses near their measured densities. So fast a quench leaves more disorder than a real glass has, and the composition may really crystallise or unmix. VASP then calculated the cells in r²SCAN+rVV10 at one k-point, without spin. A learned potential proposes how the ions follow a strain or a field, and directions in which it slides are pinned. That can leave one cell's modulus a fifth too high. The moduli are Voigt's averages, an upper bound. Neighbours are counted within 0.4 Å of the sum of their covalent radii but not across four-membered rings, and their means are over the atoms. The mean bond length averages each kind of bond's median. The formation energy is from the elements' crystals and molecules, with no correction. The electrons' responses are plain r²SCAN's. The spectrum is of independent electrons on a finer mesh, with the empty bands raised by HSE06's shift. Tauc's line is fitted where α is 100,000 to 400,000 per cm. The index is at 1550 nm, from that spectrum alone. The index leaves out the defects' absorption, below the Tauc gap or under 0.25 eV in r²SCAN. A nearly gapless cell's index can be a fifth from the others'.", "check_against_measurements": {"summary": "Against measurements on chalcogenide films and glasses, this method's mean error, and its root-mean-square error in a change, were: density 3% low and 4% (32 cases, and 1 with no value); Young's modulus 14% low and 20% (32 cases); index 7% high and 11% (18 cases); dielectric constant κ 4% high and 24% (8 cases, and 2 with no value); Tauc gap 22% low and 29% (27 cases). Over amorphous materials of all sorts, they were 1% high and 2% for 50 bond lengths, and 1% high and 13% for 53 coordination numbers. Between like materials the Tauc gap did no better than predicting no change. There were too few cases to judge dielectric constant κ. No formation energy or thermal conductivity was compared.", "properties": {"density": {"bar": "met", "least_change_taken_as_resolved": "10%"}, "Young's modulus": {"bar": "missed, with an error in a change of 20%, against a bar of 13% and 44% for predicting no change", "least_change_taken_as_resolved": "22%"}, "refractive index": {"bar": "missed, with an error in a change of 11%, against a bar of 3.5% and 22% for predicting no change", "least_change_taken_as_resolved": "13%"}, "mean bond length": {"bar": "missed, with an error in a change of 2.7% among films, against a bar of 2% and 22% for predicting no change", "least_change_taken_as_resolved": "4%"}, "mean coordination number": {"bar": "missed, with an error in a change of 13% (15% among films), against a bar of 10% and 69% for predicting no change", "least_change_taken_as_resolved": "17%"}}, "failed": {"Tauc gap, between like materials": "an error in a change of 29%, against a bar of 9% and 24% for predicting no change"}}, "atoms_in_the_cell": {"Ge": 40, "S": 21, "Se": 39}, "density_g_per_cm3": 3.956, "youngs_modulus_gpa": 21.051, "mean_coordination": 2.76, "mean_bond_length_angstrom": 2.371, "formation_energy_ev_per_atom": -0.189, "static_dielectric_constant": 12.601, "refractive_index": 2.682, "tauc_gap_ev": 1.167, "bulk_modulus_gpa": 16.131, "shear_modulus_gpa": 8.207, "electronic_dielectric_constant": 6.946, "hse06_gap_between_levels_at_gamma_ev": 1.384, "failures": [], "structure_from_the_learned_potential": {"cubic_cell_side_angstrom": 14.009, "positions_angstrom": {"Ge": [[4.0, 9.012, 9.651], [13.286, 12.193, 11.303], [0.119, 5.447, 1.939], [6.916, 7.66, 3.831], [4.008, 8.851, 5.771], [9.413, 9.785, 2.273], [11.536, 8.902, 13.617], [10.384, 8.174, 9.525], [9.738, 13.782, 7.361], [6.943, 7.014, 10.366], [8.031, 11.995, 13.793], [13.448, 2.927, 0.454], [1.723, 3.058, 11.032], [5.389, 0.634, 6.964], [11.274, 10.906, 12.147], [3.285, 5.936, 12.132], [8.515, 3.692, 7.988], [13.78, 0.14, 7.059], [4.681, 13.197, 0.943], [4.728, 12.509, 4.386], [1.723, 13.983, 13.246], [2.155, 1.81, 5.291], [0.856, 7.117, 5.368], [7.195, 2.261, 5.164], [12.798, 10.848, 7.249], [10.411, 11.95, 5.113], [13.347, 13.768, 2.091], [5.385, 10.273, 2.676], [6.687, 4.343, 2.493], [11.208, 1.797, 10.086], [12.509, 2.931, 4.021], [12.572, 2.793, 11.96], [1.438, 9.64, 12.053], [3.559, 6.491, 2.083], [8.19, 1.237, 8.746], [4.859, 4.505, 10.776], [11.441, 5.908, 13.896], [12.585, 7.268, 7.657], [6.698, 4.954, 13.47], [5.471, 10.058, 12.59]], "S": [[9.054, 3.195, 5.729], [6.278, 9.039, 9.741], [9.483, 11.558, 7.121], [10.546, 0.181, 5.299], [3.671, 13.862, 2.804], [5.579, 7.943, 2.036], [9.859, 7.435, 13.518], [9.007, 6.446, 9.937], [5.437, 2.827, 6.469], [6.504, 6.995, 12.587], [1.05, 1.215, 1.017], [5.702, 5.684, 9.113], [0.571, 3.815, 3.556], [7.974, 9.868, 0.533], [6.767, 2.219, 2.995], [0.738, 12.218, 7.29], [2.114, 4.148, 12.942], [9.064, 7.84, 3.355], [10.599, 8.218, 7.263], [8.281, 4.857, 1.02], [3.927, 0.217, 13.121]], "Se": [[10.275, 12.624, 13.545], [6.471, 5.472, 4.523], [0.976, 2.067, 7.529], [3.528, 10.846, 11.101], [7.127, 13.92, 5.508], [13.936, 0.675, 4.609], [10.673, 4.216, 12.435], [11.937, 13.802, 8.704], [3.142, 10.167, 3.99], [6.767, 12.037, 11.853], [0.366, 8.779, 7.135], [3.394, 13.582, 6.285], [6.102, 0.096, 9.127], [11.756, 1.663, 1.809], [3.485, 10.182, 7.662], [0.005, 10.188, 10.186], [10.951, 3.424, 8.41], [0.986, 0.776, 11.162], [3.114, 7.514, 13.876], [11.644, 5.391, 2.188], [12.44, 10.916, 4.78], [8.794, 11.723, 3.422], [3.163, 6.634, 5.884], [2.401, 7.264, 10.239], [11.723, 9.675, 1.849], [0.652, 11.863, 13.497], [4.054, 10.915, 0.638], [13.38, 5.484, 6.314], [4.825, 4.458, 0.989], [3.51, 3.066, 9.507], [7.0, 13.576, 1.253], [13.335, 7.328, 13.369], [6.388, 8.945, 5.737], [9.654, 10.229, 10.463], [12.407, 7.02, 9.995], [6.579, 3.255, 11.872], [9.198, 0.789, 10.843], [0.555, 7.697, 3.162], [13.784, 4.1, 10.291]]}}, "structure_relaxed_by_dft": {"cubic_cell_side_angstrom": 14.086, "positions_angstrom": {"Ge": [[4.072, 9.114, 9.739], [13.379, 12.271, 11.457], [0.172, 5.595, 1.837], [6.876, 7.634, 3.852], [4.036, 8.907, 5.842], [9.412, 9.729, 2.323], [11.523, 8.905, 13.719], [10.461, 8.236, 9.609], [9.843, 13.852, 7.37], [6.992, 7.077, 10.448], [8.07, 12.01, 13.958], [13.511, 2.974, 0.381], [1.753, 3.039, 11.115], [5.425, 0.636, 7.004], [11.358, 10.949, 12.302], [3.366, 5.945, 12.241], [8.595, 3.723, 7.96], [13.891, 0.168, 7.049], [4.677, 13.22, 0.983], [4.734, 12.569, 4.449], [1.699, 14.059, 13.385], [2.134, 1.885, 5.355], [0.862, 7.269, 5.341], [7.265, 2.253, 5.184], [12.879, 10.928, 7.293], [10.443, 11.903, 5.166], [13.462, 13.979, 2.186], [5.384, 10.302, 2.692], [6.691, 4.31, 2.474], [11.297, 1.802, 10.064], [12.461, 3.379, 3.789], [12.666, 2.711, 11.99], [1.5, 9.683, 12.103], [3.533, 6.463, 2.155], [8.256, 1.256, 8.715], [4.907, 4.526, 10.825], [11.497, 5.884, 13.908], [12.622, 7.342, 7.642], [6.751, 4.971, 13.519], [5.513, 10.118, 12.678]], "S": [[9.14, 3.204, 5.683], [6.345, 9.117, 9.815], [9.564, 11.617, 7.219], [10.608, 0.062, 5.259], [3.626, 13.858, 2.834], [5.532, 7.969, 2.066], [9.873, 7.394, 13.589], [9.063, 6.501, 10.017], [5.538, 2.84, 6.539], [6.457, 7.026, 12.662], [1.09, 1.315, 1.043], [5.726, 5.764, 9.181], [0.59, 3.976, 3.476], [8.013, 9.844, 0.548], [6.74, 2.189, 3.026], [0.753, 12.298, 7.194], [2.164, 4.164, 13.008], [9.031, 7.756, 3.36], [10.626, 8.321, 7.334], [8.317, 4.848, 1.022], [3.919, 0.169, 13.234]], "Se": [[10.311, 12.663, 13.684], [6.374, 5.441, 4.51], [1.011, 2.101, 7.586], [3.601, 10.965, 11.175], [7.179, 13.985, 5.551], [13.97, 0.88, 4.673], [10.742, 4.146, 12.527], [12.056, 13.871, 8.713], [3.163, 10.268, 4.098], [6.805, 12.11, 12.013], [0.363, 8.856, 7.177], [3.395, 13.69, 6.328], [6.153, 0.104, 9.165], [11.826, 1.768, 1.756], [3.538, 10.252, 7.735], [0.084, 10.309, 10.252], [11.052, 3.444, 8.403], [1.014, 0.735, 11.246], [3.052, 7.485, 14.004], [11.748, 5.545, 2.211], [12.465, 10.839, 4.824], [8.735, 11.587, 3.57], [3.146, 6.701, 5.923], [2.483, 7.378, 10.364], [11.725, 9.595, 1.917], [0.657, 11.941, 13.671], [4.071, 10.936, 0.654], [13.391, 5.628, 6.166], [4.872, 4.438, 0.923], [3.523, 3.126, 9.545], [6.991, 13.546, 1.371], [13.348, 7.348, 13.378], [6.418, 8.946, 5.77], [9.746, 10.277, 10.585], [12.482, 7.04, 9.984], [6.695, 3.309, 11.866], [9.287, 0.805, 10.826], [0.769, 7.814, 3.085], [13.897, 4.09, 10.365]]}}, "run_times": ["melt and quench on a learned NEP in LAMMPS, and an anneal on PET-MAD-S 1.6, 6 runs (100 atoms): 835 to 842 s each on 4 vCPUs (Intel Xeon).", "r²SCAN+rVV10 relaxation in VASP, 6 runs (100 atoms): 468 to 1,353 s each on 16 vCPUs (AMD EPYC, Intel Xeon).", "r²SCAN response to a field in VASP, 4 runs (100 atoms): 992 to 3,648 s each on 16 vCPUs (AMD EPYC, Intel Xeon).", "r²SCAN+rVV10 force constants in VASP, 4 runs (100 atoms): 473 to 790 s each on 16 vCPUs (AMD EPYC).", "r²SCAN+rVV10 elastic constants in VASP, 6 runs (100 atoms): 475 to 1,132 s each on 16 vCPUs (AMD EPYC, Intel Xeon).", "HSE06 levels in VASP, 4 runs (100 atoms): 127 to 198 s each on 16 vCPUs (AMD EPYC).", "r²SCAN optical spectrum in VASP, 4 runs (100 atoms): 549 to 804 s each on 16 vCPUs (AMD EPYC)."]}